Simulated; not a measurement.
{"step": "SiI3CH3* → CH3* + SiI3*", "face": "HfSi(210)", "about": "Part of a network of reactions for the thermal atomic layer deposition of HfSi on itself. The slab was cut from the crystal at rev-vdW-DF2's lattice (a = 6.878, b = 3.778, c = 5.234 Å), and is 6.0 Å thick, with its lowest 42% of atoms held and Si outermost. In rev-vdW-DF2 it had the lowest surface energy of 39 endings of 9 low-index faces that aren't polar, each in its smallest cell, at chemical potentials midway between those of the film's equilibria with its two neighbouring solids. In rev-vdW-DF2's tests of this slab with Cl, CO and an adatom, a finer k-mesh than the energies' moved an energy of adsorption by up to 0.004 eV (0.2%), a wider cell (where the site was the same) by 0.009 eV (0.5%), and more held layers by 0.07 eV (4.1%), where the percentages are of those energies' mean size.", "method": "Plane-wave PAW DFT in our DFT code. rev-vdW-DF2 made the structures and vibrations, from starts that learned potentials proposed, and r²SCAN+rVV10, optB88-vdW and RPBE are single points on those structures. optB88-vdW is close kin to rev-vdW-DF2, so their agreement shows little, and RPBE has no dispersion, so it binds large fragments too weakly. A star marks what is adsorbed. Each fragment is alone in its cell on a clean face, where a film that grows is crowded and rough. Energies are electronic, with no zero-point energy unless they say so. The slab is Hf24Si24, with its lowest 20 atoms held, in a cell of 1.07 nm² by 25 Å, with a dipole correction. Its k-mesh is 2×2 shifted for structures and 3×3 for energies, which are extrapolated from a Gaussian smearing of 0.2 eV. Each energy had a search for lower electronic states. rev-vdW-DF2's also tested for a magnet, and the other methods have spin only where it found one. Wavenumbers are with the slab held still, so by the reduced mass the stretch of a bond to one of its atoms is too low, by up to about half where that atom is much the lighter. Reactants and products are each at their lowest found, and apart, from runs that aren't among those timed here. For a metal complex that any cycle doses, a whole silane, H2, O2, O3 and N2O, that is only among the forms in which it lands from the gas. Free molecules and solids were relaxed in rev-vdW-DF2 too, in cells and meshes of their own, and each method has one cutoff for them and the slab. Atoms count as bonded within 1.22 times the sum of their covalent radii plus 0.1 Å, and hollows of different stacking aren't told apart.", "search": "The learned potential PET-MAD began 36 scans and 80 guesses with the bonds half made, and refined the lowest. Another learned potential climbed from 32 copies of the lowest tops. DFT tried 3 of the lowest paths, and a lower one may exist. Moves between sites and conformers are taken to be faster than the step. One calculator jumped between all these structures, which is the likely cause of any warning on its trajectory's energy.", "known_errors": ["Against 15 barriers of small molecules on Ru, Rh, Ir and NiAl, derived from measurements (three are those of functionals that match molecular beams, one of them RPBE), the mean absolute error was 0.41 eV (46% of the mean size) in rev-vdW-DF2, 0.50 (55%) in r²SCAN+rVV10, 0.35 (39%) in optB88-vdW and 0.16 (18%) in RPBE. On average rev-vdW-DF2 put the 7 from the gas 0.56 eV (77%) too low, the 5 splittings on the surface 0.29 eV (31%) too low and the 3 recombinations 0.28 eV (22%) too high. In rev-vdW-DF2, 29 differences between them of over 0.2 eV (0.87 on average) were 58% off, and 86% had the right sign. So rev-vdW-DF2 missed our pass mark (0.2 eV and 25%, with differences under 50% off and 85% right in sign). RPBE met it. Trends between faces are barely tested. No measured case had a halogen, a precursor or a large ligand, or was on Mo or a silicide.", "A random 162 steps were searched again on PET-MAD alone, about three times as hard and from another seed. In rev-vdW-DF2 its top was over 0.1 eV lower (about 14% of a typical barrier) in 24, and that much higher in 11. Only 10 of the lower ones were converged saddles that lead to the products, and those were at most 0.5 eV lower.", "As a test of the program alone, VASP made r²SCAN+rVV10 single points on the same structures for 1099 steps of smaller fragments without spin. Its barriers differed from our DFT code's by a mean 0.004 eV (0.6% of their mean size), and by at most 0.03."], "outcome": "On the lowest proposed path DFT couldn't converge this step's saddle, so the barrier is only an estimate, which may be too high or too low. The top is no stationary point: DFT relaxed it with its reacting coordinates held where PET-MAD's path was highest, and with springs on any other bond within the adsorbate that was about to part. ", "reaction_energy_eV": {"rev-vdW-DF2": 0.14, "r²SCAN+rVV10": 0.27, "optB88-vdW": 0.12, "RPBE": 0.29, "range": "0.17 eV, 83% of their mean size (0.15 eV without RPBE)", "signs": "agree"}, "in_rev-vdW-DF2": {"apart": {"SiI3CH3*": "Si to 1 Si; I to 1 Hf (×2); I to 2 Hf", "CH3*": "C to 2 Hf and 1 Si; H to 1 Hf (×2)", "SiI3*": "I to 1 Hf (×3); Si to 1 Si"}, "at_the_top": {"bonds_to_the_slab_Å": {"C1–Hf(s)": [2.28], "Si5–Si(s)": [2.38], "I6–Hf(s)": [3.05, 3.28], "I7–Hf(s)": [3.04], "I8–Hf(s)": [2.86]}, "own_bonds_Å": {"C1–H2": 1.1, "C1–H3": 1.1, "C1–H4": 1.11, "Si5–I6": 3.01, "Si5–I7": 2.85, "Si5–I8": 2.86}, "bader_charge_e": -1.38, "bader_charges_e": {"C1": -0.54, "H2": -0.01, "H3": 0.0, "H4": 0.0, "Si5": 0.55, "I6": -0.48, "I7": -0.46, "I8": -0.45}, "work_function_eV": {"clean": 4.4, "with_it": 4.74}, "d_band_centre_of_the_bonded_atoms_when_clean_eV": 1.41, "largest_move_of_a_slab_atom_Å": 0.28, "wavenumbers_cm-1": "124i 24 33 43 54 65 74 81 87 100 117 137 147 179 267 324 393 464 1123 1340 1368 2859 2911 2967"}}, "doubts": ["Some of these results are doubtful; see the notes after them."], "notes_on_the_results": {"doubts": ["On PET-MAD the molecule broke as it landed in 30 of 112 tries, so it probably also has a faster way to split than this one."]}, "run_times": ["a search for a fragment's poses with the learned potential PET-MAD (56 atoms): 623 s on 16 vCPUs (AMD EPYC).", "a search for a step's saddles with the learned potential PET-MAD (56 atoms): 1,675 s on 16 vCPUs (AMD EPYC).", "rev-vdW-DF2 search for a saddle and its ends in our DFT code, with the learned potential PET-MAD choosing the steps (56 atoms): 4,180 s on 16 vCPUs (Intel Xeon).", "rev-vdW-DF2 relaxation of a slab in our DFT code (48 atoms): 69 s on 16 vCPUs (Intel Xeon).", "rev-vdW-DF2 single point on a slab in our DFT code, with a search for lower electronic states, 3 runs (48 to 56 atoms): 46 to 727 s each on 16 vCPUs (AMD EPYC, Intel Xeon).", "r²SCAN+rVV10 single point on a slab in our DFT code, with a search for lower electronic states, 2 runs (48 to 56 atoms): 94 to 159 s each on 16 vCPUs (AMD EPYC).", "optB88-vdW single point on a slab in our DFT code, with a search for lower electronic states, 2 runs (48 to 56 atoms): 55 to 67 s each on 16 vCPUs (AMD EPYC, Intel Xeon).", "RPBE single point on a slab in our DFT code, with a search for lower electronic states, 2 runs (48 to 56 atoms): 33 to 40 s each on 16 vCPUs (AMD EPYC).", "searches for saddles and their ends with a learned potential, and not DFT (56 atoms): 29 s on one shared H100.", "rev-vdW-DF2 force constants of an adsorbate by finite differences in our DFT code, 2 runs (56 atoms): 232 to 678 s each on 16 vCPUs (AMD EPYC, Intel Xeon)."]}